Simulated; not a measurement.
{"formula": "Sr2RuH6", "space_group": "Fm-3m", "property": "band gap under pressure", "method": {"name": "r²SCAN, from cells of slightly less and more volume with the shape and atoms relaxed, at 0 K", "program": "dft", "known_error": "In our tests of r²SCAN on nine mostly stiff crystals without moments, the gap's dE/d ln V was on average 1.0 eV from the measured one and its dE/dP 7 meV per GPa, though a soft crystal's error per GPa can be many times that."}, "notes": ["The remaining notes are on the crystal's structure and ground state.", "The gap in r²SCAN is typically 20 to 30% too narrow, by our tests."], "caution": "Some of these results are doubtful; see the notes after them.", "structure": {"cell": {"a": 7.591}, "sites": [["Sr", "8c", 0.25, 0.25, 0.25], ["Ru", "4a", 0, 0, 0], ["H", "24e", 0.2261, 0, 0]], "relaxed_in": "r²SCAN", "starting_structure": "a measured one from the Crystallography Open Database"}, "values": {"gap_slope_with_pressure_meV_per_GPa": 14.6, "gap_slope_with_log_volume_eV": -0.77, "least_direct_gap_slope_with_log_volume_eV": -1.33, "hydrostatic_bulk_modulus_GPa": 52.6}, "ground_state": {"method": "r²SCAN", "program": "dft", "energy_above_hull_meV_per_atom": 0, "band_gap_eV": 2.57, "magnetic_order": "none"}, "notes_on_the_results": {"notes": ["With 2% less and more volume (steps of 0.02 in ln V), and the shape and atoms relaxed, the pressure changes by +1.10 and −1.01 GPa, which is a bulk modulus of 52.6 GPa.", "The r²SCAN gap changes by +15 meV when squeezed and by −16 meV when stretched, so dE/d ln V is −0.77 eV and dE/dP is 14.6 meV per GPa.", "The least direct gap changes by +27 meV when squeezed and by −27 meV when stretched, so its dE/d ln V is −1.33 eV and its dE/dP is 25.3 meV per GPa.", "A slope of under 1 eV in the volume is within the method's error, so even its sign is unsure."]}, "run_times": {"this_property": ["r²SCAN relaxation in a fixed cell, 3 runs (9 atoms, 7×7×7 k-mesh): from 6 s (1 step) to 9 s (3 steps) on 4 vCPUs (AMD EPYC), summing to 24 s.", "r²SCAN single point with band energies, 3 runs (9 atoms, 5×5×5 k-mesh, bands at 21 k-points): 6 to 7 s each on 4 vCPUs (AMD EPYC), summing to 20 s.", "Together these used 2.9 vCPU-minutes."]}}